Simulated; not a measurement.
{"formula": "ScNiSi2", "space_group": "Cmcm", "property": "optical response and colour of a metal", "method": {"name": "r²SCAN", "program": "dft", "known_error": "In our tests on 21 metals, its reflectance near 633 nm missed the measured one by 4 percentage points in the median, but by 19 to 28 in copper, TiN and AuAl₂, and in an earlier test by 38 in VN."}, "notes": ["The spectrum is that of independent particles, without local fields or spin–orbit coupling. The free electrons' damping isn't calculated, but taken as 0.1 eV. The transitions between bands are smeared by 0.1 eV, and their lifetimes, which would smooth peaks and dips, are left out.", "A reflectance is a flat surface's at normal incidence, and the colour is that of its mirror reflection in daylight. They and ε are means over polarisations. The film is free-standing and has that mean ε, and the sunlight is AM1.5G. The sphere is far smaller than the wavelength, and a value for a range is a mean over photon energy. The dip is the lowest clear local minimum from 390 to 750 nm, and its place is only rough.", "The lowest plasmon is taken as the first energy at which ε₁ rises through zero with an ε₂ under 2, or under 5 if that zero is sharp. The strongest peak of energy loss can lie far higher. Over 8 eV ε₁ often grazes zero, so the plasmon can be many eV wide, and another zero could have counted. Its energy hasn't been tested against measurement."], "structure": {"cell": {"a": 3.738, "b": 16.669, "c": 3.779}, "sites": [["Sc", "4c", 0, 0.102, 0.25], ["Ni", "4c", 0, 0.3283, 0.25], ["Si", "4c", 0, 0.4598, 0.25], ["Si", "4c", 0, 0.7492, 0.25]], "relaxed_in": "r²SCAN", "starting_structure": "a calculated one from the Alexandria database"}, "values": {"unscreened_plasma_energy_of_free_electrons_eV": 4.59, "least_unscreened_plasma_energy_over_polarisations_eV": 3.67, "polarisation_of_plasmon_and_onset": "along c", "lowest_plasmon_eV": 17.96, "interband_onset_eV": null, "reflectance_percent": {"450 nm": 48, "550 nm": 49, "633 nm": 46, "650 nm": 46}, "permittivity_at_633_nm": {"ε1": 6.7, "ε2": 17}, "dip_in_reflectance": {"wavelength_nm": 650, "reflectance_percent": 46}, "interband_ε2": {"0.5 eV": 39, "0.75 eV": 27, "1 eV": 21, "1.25 eV": 17, "1.5 eV": 17, "2 eV": 17, "3 eV": 15, "5 eV": 10}, "colour_CIELAB": {"L*": 76, "a*": -3, "b*": 1, "C*": 3}, "sunlight_absorbed_by_an_opaque_piece_percent": 46, "daylight_through_a_10_nm_film_percent": 24, "width_of_hyperbolic_range_eV": 0.0, "absorption_of_a_small_sphere_in_water_um2_per_um3": {"400 to 700 nm": 14, "700 to 1350 nm": 7.0}, "mean_interband_ε2_from_800_to_2500_nm": 23}, "ground_state": {"method": "r²SCAN", "program": "dft", "energy_above_hull_meV_per_atom": 0, "magnetic_order": "none"}, "notes_on_the_results": {"notes": ["The free electrons' plasma energy is 4.59 eV (4.9 along a, 3.7 along b and 5.1 along c). The plasmon is given for light polarised along c, where the crystal conducts best. That polarisation's ε₁ first rises through zero at 1.67 eV, but with an ε₂ of 17 that is too damped to count as a plasmon. The lowest zero that is sharp, or has little loss, is the plasmon at 17.96 eV.", "For light polarised along c, the ε₂ of the transitions between bands is already over 1 at 0.3 eV, the lowest energy that is looked at, so no onset is given. A clear window, in which it stays under 1 just above the plasmon, is looked for only where the plasmon lies under 5 eV.", "The absorption of a small sphere of it in water has no strong, clear peak between 0.5 and 5 eV, but rises to 46 μm² per μm³ by 5 eV. The sphere's plasmon needs ε₁ near −3.5 and a small ε₂.", "From 3.63 eV to 5.56 eV, ε₁ is negative for one polarisation and positive for another, and that is the widest of several such stretches. But to count as hyperbolic it has to be larger in size than ε₂ in both, and no such range is 0.05 eV wide. Within that stretch it comes nearest at 4.59 eV, where ε is 1.4 + 9.2i along a, −1.5 + 9.9i along b and −0.12 + 9.5i along c."]}, "run_times": {"this_property": ["r²SCAN single point with independent-particle optics (8 atoms, 560 k-points, 280-point k-mesh for the optics, 95 bands, k·p interpolation between the k-points): 81 s on 4 vCPUs (AMD EPYC)."]}}